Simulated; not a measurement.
{"fragment": "CH3N(CH3)CH2CHN(CH2)CH3", "formula": "C6H14N2", "face": "CoAl(110)", "about": "Part of a network of reactions for the thermal atomic layer deposition of CoAl on itself. The slab was cut from the crystal at rev-vdW-DF2's lattice (a = 2.839 Å), and is 6.2 Å thick, with its lowest 50% of atoms held and Al and Co outermost. It's the face that NiAl and RhAl have lowest in rev-vdW-DF2, and its surface energy is 5% above that of CoAl's own lowest, (210), at the middle of the film's range of chemical potentials. In rev-vdW-DF2's tests of this slab with Cl, CO and an adatom, a finer k-mesh than the energies' moved an energy of adsorption by up to 0.02 eV (0.8%), a wider cell (where the site was the same) by 0.006 eV (0.3%), and more held layers by 0.04 eV (1.9%), where the percentages are of those energies' mean size. The clean slab has no moment in rev-vdW-DF2, but r²SCAN+rVV10 has a magnetic state that is 41 meV an atom lower, which isn't used.", "method": "Plane-wave PAW DFT. rev-vdW-DF2 made the structures and vibrations, from starts that learned potentials proposed, and r²SCAN+rVV10, optB88-vdW and RPBE are single points on those structures. optB88-vdW is close kin to rev-vdW-DF2, so their agreement shows little, and RPBE has no dispersion, so it binds large fragments too weakly. A star marks what is adsorbed. Each fragment is alone in its cell on a clean face, where a film that grows is crowded and rough. Energies are electronic, with no zero-point energy unless they say so. The slab is Al32Co32, with its lowest 32 atoms held, in a cell of 0.91 nm² by 22.5 Å, with a dipole correction. Its k-mesh is 2×2 shifted for structures and 3×3 shifted for energies, which are extrapolated from a Gaussian smearing of 0.2 eV. Each energy had a search for lower electronic states. rev-vdW-DF2's also tested for a magnet, and the other methods have spin only where it found one. Free molecules and solids were relaxed in rev-vdW-DF2 too, in cells and meshes of their own, and each method has one cutoff for them and the slab. Atoms count as bonded within 1.22 times the sum of their covalent radii plus 0.1 Å, and hollows of different stacking aren't told apart. Wavenumbers are with the slab held still, so by the reduced mass the stretch of a bond to one of its atoms is too low, by up to about half where that atom is much the lighter.", "search": "The learned potential PET-MAD relaxed 112 starts, which were made by docking it at random sites. It then tried 96 changes to the lowest. Another learned potential relaxed 144 more starts. DFT relaxed 5 of the proposed structures.", "known_errors": ["Against 9 binding energies of H, O and small molecules on Ru, Rh and Ir, derived from measurements, the mean absolute error was 0.33 eV (29% of the mean size) in rev-vdW-DF2, 0.49 (43%) in r²SCAN+rVV10, 0.33 (29%) in optB88-vdW and 0.29 (25%) in RPBE. In rev-vdW-DF2, all of them were too strong. RPBE's error is mostly that of NH₃ and two alkanes, which it binds too weakly or not at all. In rev-vdW-DF2, 7 differences between them of over 0.2 eV (0.61 on average) were 25% off, and 100% had the right sign. So rev-vdW-DF2 missed our pass mark (0.2 eV and 25%, with differences under 50% off and 85% right in sign). Trends between faces are barely tested. No measured case had a halogen, a precursor or a large ligand, or was on Mo or a compound.", "A random 75 early fragments were searched again, about three times as hard and from another seed. In rev-vdW-DF2 that found a state over 0.1 eV lower (3% of a mean formation energy) in 6 of them, by at most 0.8 eV. The larger ones among them had had about 50 to 65 starts on PET-MAD, where later ones have 112."], "first_starts_that_became_something_else_on_PET-MAD": {"cyclo[CH(CH2N(CH3)2)CH2N(CH3)]*": 1}, "formation_energy_eV": {"reaction": "6 CH4(g) + 2 NH3(g) → CH3N(CH3)CH2CHN(CH2)CH3* + 8 H2(g)", "rev-vdW-DF2": 4.78, "r²SCAN+rVV10": 5.47, "optB88-vdW": 4.7, "RPBE": 7.97, "range": "3.27 eV, 57% of their mean size (0.77 eV without RPBE)", "signs": "agree"}, "in_rev-vdW-DF2": {"bonded": "C to 1 Co (×2); N to 1 Al (×2)", "bonds_to_the_slab_Å": {"C1–Co(s)": [2.01], "N4–Al(s)": [2.06], "C9–Co(s)": [2.01], "N14–Al(s)": [2.23]}, "own_bonds_Å": {"C1–N4": 1.5, "N4–C5": 1.48, "N4–C9": 1.51, "C9–C11": 1.53, "C11–N14": 1.49, "N14–C15": 1.48, "N14–C19": 1.48}, "bader_charge_e": -0.93, "bader_charges_e": {"C1": 0.04, "N4": -1.12, "C5": 0.3, "C9": 0.07, "C11": 0.29, "N14": -1.08, "C15": 0.29, "C19": 0.28}, "work_function_eV": {"clean": 5.0, "with_it": 3.46}, "d_band_centre_of_the_bonded_atoms_when_clean_eV": -0.72, "largest_move_of_a_slab_atom_Å": 0.28, "poses_and_their_eV_above_it_on_the_structures_mesh": [["C to 1 Co (×2); N to 1 Al (×2)", 0.0], ["C to 1 Al and 1 Co; N to 1 Al (×2); C to 1 Co", 0.18], ["C to 1 Co (×2); N to 1 Al; N to 1 Co", 0.21], ["C to 1 Co; N to 1 Al; C to 1 Al and 1 Co; N to 1 Co", 0.37], ["C to 1 Al and 2 Co; H to 1 Co; N to 1 Co (×2); C to 1 Al", 0.55]], "structure_Å": "C1 0.00 0.00 1.83; H2 -0.06 1.01 2.26; H3 0.76 -0.53 2.43; N4 -1.35 -0.61 2.02; C5 -2.02 -0.17 3.26; H6 -2.08 0.93 3.27; H7 -1.48 -0.51 4.16; H8 -3.05 -0.56 3.28; C9 -1.39 -2.10 1.81; H10 -2.40 -2.37 2.17; C11 -0.39 -2.86 2.68; H12 0.64 -2.55 2.46; H13 -0.57 -2.68 3.77; N14 -0.45 -4.34 2.47; C15 0.69 -4.97 3.17; H16 0.63 -4.78 4.26; H17 0.66 -6.05 2.98; H18 1.63 -4.58 2.77; C19 -1.71 -4.89 2.99; H20 -1.69 -5.98 2.91; H21 -2.56 -4.52 2.39; H22 -1.85 -4.60 4.05; Co(s) 0.54 -0.09 -0.10; Al(s) -1.99 -0.08 0.14; Co(s) -1.15 -2.46 -0.15; Al(s) -0.32 -4.71 0.28"}, "run_times": ["a search for a fragment's poses with the learned potential PET-MAD (86 atoms): 645 s on 16 vCPUs (Intel Xeon).", "relaxations with a learned potential, and not DFT (86 atoms): 20 s on one shared H100.", "rev-vdW-DF2 relaxation of a slab, 6 runs (64 to 86 atoms): 17 to 73 s each on 16 vCPUs (AMD EPYC, Intel Xeon).", "rev-vdW-DF2 single point on a slab, with a search for lower electronic states, 3 runs (64 to 86 atoms): 11 to 233 s each on 16 vCPUs (AMD EPYC).", "r²SCAN+rVV10 single point on a slab, with a search for lower electronic states, 2 runs (64 to 86 atoms): 62 to 261 s each on 16 vCPUs (AMD EPYC, Intel Xeon).", "optB88-vdW single point on a slab, with a search for lower electronic states, 2 runs (64 to 86 atoms): 23 to 27 s each on 16 vCPUs (AMD EPYC).", "RPBE single point on a slab, with a search for lower electronic states, 2 runs (64 to 86 atoms): 15 to 27 s each on 16 vCPUs (AMD EPYC).", "rev-vdW-DF2 force constants of an adsorbate by finite differences in the DFT code, 4 runs (86 atoms): 295 to 831 s each on 16 vCPUs (AMD EPYC, Intel Xeon)."]}